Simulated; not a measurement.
{"formula": "TbTl", "space_group": "Pm-3m", "property": "orbital make-up of the electronic states", "method": {"name": "r²SCAN, with Löwdin's projections of the states", "program": "our DFT code", "known_error": "In our tests on 61 crystals, our DFT code and VASP agreed within 0.05 eV on a centre and 1 point on a share nine times in ten, but another choice of orbitals often changes a share by 10 to 60% of itself, and typically moves a centre by 0.1 eV, or by 0.3 for an early metal's d and 0.7 for a metal's p."}, "notes": ["Our DFT code projects the states on free atoms' orbitals, made orthogonal by Löwdin's method, and our own script averages over energy, so counts and shares are approximate.", "A shell's centre is the mean energy of the middle 80% of its filled states, over all its element's atoms, and its marks are the means around their 10% and 90% points. Its count includes its share of the bonds, so a formally empty shell has one too.", "Energies are from the Fermi level, and states are counted down to −17 eV. A shell may have gaps between its marks, so its centre is a mean and needn't be a level. Weight in a distant band can pull a mark far out, and the centre too.", "Densities of states are of both spins, and are converged to about 5%, except beside narrow peaks and in dips. Those at the Fermi level are averaged over about 0.1 eV, so beside a steep edge they take in its tail.", "The rest of the states lies in shells that aren't named, such as most elements' outer s, or in no orbital, as between the atoms. Most metals' empty p shells aren't projected on, so their neighbours' counts and shares take in part of that weight.", "The d shell of Tb is wide enough to take in part of the neighbours' states, so its weight in the filled states and at the Fermi level can be too high.", "These states are calculated without spin–orbit coupling, which would split Tl 6p.", "The remaining notes are on the crystal's structure and ground state.", "A real form can lie above another if it is made at high pressure or temperature. DFT can also misrank two forms, as r²SCAN puts rutile above anatase, and hcp Co above bcc.", "Tb is calculated as trivalent, with its 4f electrons held in the core, so their moment and levels are left out. Its PAW file is pslibrary's, regenerated with an added f projector that was set by agreement with VASP.", "The ground state's values with spin–orbit coupling are our DFT code's without it, plus the changes that VASP finds in r²SCAN, since our DFT code can't add it with our PAW files that hold 4f electrons in the core."], "structure": {"cell": {"a": 3.78}, "sites": [["Tb", "1a", 0, 0, 0], ["Tl", "1b", 0.5, 0.5, 0.5]], "relaxed_in": "r²SCAN", "starting_structure": "a measured one from the Crystallography Open Database"}, "values": {"filled_shells": {"Tb 5d": {"electrons_per_atom": 2.1, "centre_eV": -2.07, "lower_mark_eV": -7.2, "upper_mark_eV": -0.2}, "Tl 6s": {"electrons_per_atom": 1.3, "centre_eV": -7.05, "lower_mark_eV": -8.3, "upper_mark_eV": -4.2}, "Tl 6p": {"electrons_per_atom": 2.1, "centre_eV": -2.05, "lower_mark_eV": -5.5, "upper_mark_eV": -0.6}}, "states_at_the_fermi_level_per_eV_per_atom": 0.68, "mean_states_per_eV_per_atom_in_ranges_from_the_fermi_level": {"−1.5 to 0 eV": 0.61, "−0.3 to 0 eV": 0.74, "0 to 0.3 eV": 0.42, "0 to 1.5 eV": 0.96}, "shares_at_the_fermi_level_percent": {"Tb 5d": 73, "Tl 6p": 19, "Tl 6s": 4, "the rest": 4}, "states_at_the_fermi_level_per_eV_per_atom_of_its_element": {"Tb 5d": 0.99, "Tl 6s": 0.055, "Tl 6p": 0.26}}, "ground_state": {"method": "r²SCAN", "program": "our DFT code", "energy_above_hull_meV_per_atom": 13, "magnetic_order_without_4f_moments": "none"}, "notes_on_the_results": {"notes": ["Within 1.5 eV of the Fermi level the density of states, per eV and atom and averaged over about 0.1 eV, is highest (1.88) at +0.80 eV. Within 1.5 eV of the Fermi level it is lowest (0.29) at +0.25 eV.", "The remaining notes are on the crystal's structure and ground state.", "The crystal lies 13 meV per atom above another structure of this formula, one built by analogy with a form of TbGa, in space group Cmcm."]}, "run_times": {"this_property": ["Our DFT code, r²SCAN single point with density of states (2 atoms, 9×9×9 k-mesh, 17×17×17 k-mesh for the density of states): 6 s on 4 vCPUs (AMD EPYC)."]}}